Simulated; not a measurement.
{"formula": "CrHfN2", "space_group": "I4_1/amd", "property": "plasma frequency and Fermi velocity", "method": {"name": "r²SCAN", "program": "The DFT code and BoltzTraP2 26.3.1", "known_error": "In our tests on 28 metals, its plasma frequencies missed the measured ones by 13% in the median and were mostly too high, most of all in the magnets Fe and FeSn, at 1.7 and 2.6 times the measured."}, "notes": ["BoltzTraP2 interpolated the bands from 288 irreducible k-points. The sums over the Fermi surface are at 300 K, without spin–orbit coupling. The plasma frequency is Drude's, unscreened. All electrons are taken to have one mean free path λ, which isn't calculated. Correlations that make electrons heavier are left out.", "These are the figures of the magnetic order that is given, and can change much with that order.", "The remaining notes are on the crystal's structure and ground state.", "r²SCAN can give a metal moments that are too large, or that the real one lacks, and can choose the wrong order.", "r²SCAN puts the magnetic metals Cr, Fe and Co too low in energy beside many of their compounds, so this crystal's energy above the hull may be too high."], "values": {"plasma_frequency_eV": 5.6, "rms_fermi_velocity_1e5_m_per_s": 6.4, "resistivity_times_mean_free_path_1e-16_ohm_m2": 11.3, "lowest_plasma_frequency_eV": 4.11, "highest_plasma_frequency_eV": 6.21, "resistivity_times_mean_free_path_along_best_axis_1e-16_ohm_m2": 8.96, "resistivity_times_mean_free_path_along_worst_axis_1e-16_ohm_m2": 23.8, "spin_polarisation_of_current_percent": -34}, "structure": {"origin_choice": 2, "cell": {"a": 4.419, "c": 8.648}, "sites": [["Cr", "4a", 0, 0.75, 0.125], ["Hf", "4b", 0, 0.25, 0.375], ["N", "8e", 0, 0.25, 0.1204]], "relaxed_in": "r²SCAN", "starting_structure": "a calculated one from the Alexandria database"}, "ground_state": {"method": "r²SCAN", "program": "dft", "energy_above_hull_meV_per_atom": 38, "magnetic_order": "ferromagnetic"}, "notes_on_the_results": {"notes": ["The plasma frequency is 6.21 eV in the ab plane and 4.11 along c, with a root mean square of 5.60.", "The resistivity times λ is 8.96 × 10⁻¹⁶ Ω m² in the ab plane and 23.8 along c, with a harmonic mean of 11.3.", "The mean plasma frequency is 3.21 eV for the majority spin and 4.59 eV for the minority spin, which add in squares. In these sums the two spins have 0.19 and 0.12 states per eV and atom, with root-mean-square velocities of 4.70 and 8.40 × 10⁵ m/s. With one relaxation time, the current's spin polarisation is 34%, in favour of the minority spin."]}, "run_times": {"this_property": ["r²SCAN single point with band energies, 3 runs (8 atoms, 1,024 k-points, spin-polarised): from 14 s (bands at 89 k-points) to 21 s (bands at 288 k-points) on 16 vCPUs (AMD EPYC), summing to 51 s.", "BoltzTraP2, band interpolation and Boltzmann transport, 2 runs (8 atoms, 8 bands): 16 s (89 irreducible k-points) and 16 s (288 irreducible k-points) on 4 vCPUs (Intel Xeon).", "Together these used 16 vCPU-minutes."]}}